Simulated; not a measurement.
{"material": "amorphous SiO₂/largely crystalline HfO₂ with an oxide layer of 75% Sm and 25% Rb", "family": "dipole layers between amorphous silica and largely crystalline hafnia", "design": {"dopant": "Rb", "codopant": "Sm", "share": 75}, "added_cations_1e14_per_cm2": {"Rb": 1.81, "Sm": 5.44}, "method": "Learned potentials made this structure. NEP89 quenched the two films, and PET-MAD relaxed them, and then, with every mass set to 25 u, melted the middle of the stack at 5000 K, held it at 3200 K for 4.5 ps, cooled it to 1400 K in 9 ps and then to 100 K, and relaxed it. r²SCAN in our DFT code at 500 eV (PAW, Γ point, dipole correction) then relaxed it for up to 12 steps, towards 0.12 eV/Å. Atoms tagged 0 stayed where the potentials put them, and those tagged 2 moved as one body. The undoped stacks' and crystalline oxides' values were calculated beforehand in our DFT code, with the same PAW files. A threshold shift is the vacuum step of a blank, which is the same stack with a layer of HfO₂, less this stack's. The learned potential is poor for open 4f shells, so it melted Y in place of Sm, and only the DFT relaxation tells the two apart. There Sm is trivalent, with its 4f electrons held in the core, so their levels are left out of the gap.", "check_against_measurements": "This method missed its check: for six elements, differences between mean shifts were 0.32 V off, where 0.25 was allowed and predicting no change gives 0.44. That supports a large change's direction, and not its size. The other quantities are unchecked. No measured shift was compared for Rb. No measured shift was compared for Sm.", "limits": "There is no silicon channel, gate metal or fixed charge, and the layer was put at the interface by hand. The potentials have no explicit long-range electrostatics. PET-MAD's energies favour large dipoles more than r²SCAN's do, so it probably exaggerates differences between layers. The slab's free faces can set its gap. The melt's height is fixed by an assumed volume for each oxide, which the added thickness mostly repeats.", "note": "This is one small glass. Its step scatters from glass to glass by 0.6 to 1.2 V, depending on the layer, so only the mean of many is a prediction. A state's shares are as our DFT code divides it among the atoms, and another division would give other shares.", "caution": "Some of these results are doubtful; see the notes after them.", "zero_of_the_shifts": "The blank only adds HfO₂ to HfO₂, which should shift nothing, yet its vacuum step lies 0.26 ± 0.05 V from that of the stack with no layer, for an unknown cause. So the zero of these shifts is unsure by about that much, and those from the blank were mostly more negative than the measured ones.", "threshold_shift_of_all_cells_V": {"mean": -0.799, "standard_error": 0.088, "cells": 126, "mean_from_the_stack_with_no_layer": -0.53}, "r2SCAN": {"vacuum_step_hafnia_less_silica_eV": -1.71, "slab_gap_eV": 4.147, "highest_filled_state_shares": {"O": 0.92, "Si": 0.0, "Hf": 0.02, "Sm": 0.06, "Rb": 0.0}, "lowest_empty_state_shares": {"O": 0.39, "Si": 0.0, "Hf": 0.61, "Sm": 0.0, "Rb": 0.0}, "threshold_shift_V": -0.119, "largest_force_left_eV_per_angstrom": 0.083, "dopants": {"Rb": {"effective_coordination_number": 7.17, "oxygen_bond_angstrom": 3.025, "share_of_its_oxygens_on_Si": 0.87, "share_of_its_oxygens_on_Hf": 0.13}, "Sm": {"effective_coordination_number": 4.93, "oxygen_bond_angstrom": 2.29, "share_of_its_oxygens_on_Si": 0.46, "share_of_its_oxygens_on_Hf": 0.54}}, "Si_O_Si_bridges": 43, "oxygens_on_one_Si": 10, "O_O_bonds": 0}, "structure_from_the_learned_potentials": {"cell_angstrom": [10.5, 10.5, 29.0], "elements": "O O Si O O Si O O O O Si Si O Si O O Si Si Si O Si O O O Si Si O O O O Si Si O O O O Si O O O O O Si O Si Si O Si O O O O Si O O O O O O O O Si O Si Si Si O O Si O O O O O Hf O O O O O O Hf Hf Hf Hf O Hf Hf O O O O O O O Hf O Hf O O O O O O Hf O Hf Hf O O Hf O Hf O O O O O Hf Hf Hf O O Hf O O O Hf O O O Hf Hf O O Hf O O O O Hf Hf O O O O Sm O Rb O O Sm Sm Sm O O O Sm Rb O O Sm", "tags": "100111001101111001110010100101000110100000010100001100010110011111110101211221212111122111112222212112211222112221221111111122221112212212112222111111111111111111", "positions_angstrom": [[4.577, 6.695, 10.282], [4.109, 6.675, 7.196], [1.584, 4.051, 7.72], [3.366, 7.512, 12.336], [7.209, 6.641, 10.677], [1.057, 4.695, 10.644], [2.352, 7.379, 5.443], [8.678, 5.124, 7.337], [4.081, 1.226, 10.367], [8.764, 3.451, 9.433], [1.629, 8.667, 6.164], [8.055, 3.474, 13.612], [4.208, 9.258, 9.991], [1.267, 8.937, 9.29], [7.887, 9.786, 12.178], [1.655, 8.47, 7.79], [7.398, 9.168, 8.253], [5.064, 1.238, 11.696], [7.841, 0.284, 10.925], [4.984, 0.205, 12.929], [3.836, 0.393, 6.021], [2.869, 3.189, 7.252], [1.919, 5.907, 14.153], [0.127, 3.354, 7.555], [2.862, 5.996, 12.877], [7.943, 5.652, 5.973], [7.91, 9.407, 5.153], [2.085, 7.841, 10.189], [6.96, 10.434, 7.332], [2.005, 10.433, 9.368], [5.672, 6.67, 7.616], [6.789, 10.482, 5.712], [5.194, 10.15, 5.471], [10.295, 8.928, 9.837], [6.566, 1.266, 11.052], [5.534, 3.272, 6.378], [3.6, 7.878, 10.709], [0.074, 8.82, 5.676], [6.182, 8.06, 8.312], [6.534, 6.389, 6.285], [7.602, 4.289, 5.1], [2.514, 9.981, 5.769], [3.943, 3.288, 6.022], [4.288, 5.219, 13.2], [9.007, 8.393, 5.878], [8.828, 9.274, 13.437], [3.984, 0.674, 7.627], [2.973, 6.073, 6.19], [8.116, 2.613, 7.003], [3.692, 1.853, 5.268], [0.407, 3.208, 11.048], [1.833, 4.387, 9.27], [9.042, 3.619, 7.851], [3.614, 4.779, 5.368], [7.008, 1.477, 5.067], [10.365, 5.732, 10.592], [8.846, 6.849, 5.326], [6.011, 9.993, 16.618], [4.697, 2.638, 12.487], [8.65, 8.45, 7.477], [5.913, 5.393, 8.584], [3.622, 0.145, 9.224], [9.147, 1.241, 10.8], [9.339, 2.858, 10.823], [5.289, 4.132, 12.562], [5.949, 5.822, 10.17], [8.563, 3.476, 12.095], [5.748, 4.491, 11.069], [7.038, 2.917, 5.837], [7.705, 9.718, 9.71], [1.665, 5.462, 6.942], [10.096, 10.223, 13.517], [0.432, 6.064, 23.926], [6.496, 3.644, 18.669], [2.774, 4.402, 19.835], [8.072, 7.805, 21.918], [5.352, 0.81, 22.113], [8.949, 2.51, 20.033], [8.116, 2.553, 23.872], [4.026, 6.094, 20.267], [0.427, 2.564, 23.932], [5.199, 9.648, 18.598], [2.6, 7.867, 19.74], [10.472, 9.531, 18.442], [5.257, 6.164, 18.296], [0.425, 9.566, 23.933], [6.824, 4.304, 23.499], [7.821, 7.802, 19.811], [9.252, 9.524, 20.256], [9.929, 9.549, 16.43], [9.037, 7.834, 18.154], [9.122, 2.318, 16.83], [8.072, 4.302, 21.914], [8.116, 9.55, 23.878], [5.351, 4.31, 22.109], [1.574, 7.815, 23.504], [0.102, 0.812, 22.116], [2.398, 0.932, 19.747], [2.822, 7.821, 21.917], [3.952, 2.574, 20.212], [0.705, 0.938, 18.262], [8.072, 0.801, 21.92], [5.351, 7.813, 22.111], [8.381, 10.466, 18.1], [4.883, 2.491, 18.175], [0.1, 7.814, 22.117], [4.236, 2.56, 22.398], [6.823, 7.805, 23.502], [0.91, 2.371, 14.656], [5.643, 2.406, 16.308], [1.572, 0.814, 23.507], [8.121, 6.049, 23.872], [9.487, 2.559, 22.401], [6.068, 1.072, 19.019], [5.675, 2.558, 23.926], [2.868, 9.566, 23.877], [3.658, 0.769, 18.174], [1.424, 2.841, 19.736], [7.869, 4.452, 19.845], [7.901, 9.077, 16.784], [10.332, 2.818, 18.287], [1.461, 9.65, 19.968], [3.945, 9.58, 20.249], [7.788, 0.625, 19.864], [2.823, 4.312, 21.913], [2.873, 6.065, 23.868], [2.87, 2.568, 23.875], [9.489, 6.058, 22.4], [1.228, 7.963, 18.174], [7.795, 9.554, 14.745], [6.222, 5.674, 16.684], [9.485, 9.561, 22.404], [6.821, 0.805, 23.504], [8.939, 4.542, 18.186], [5.679, 6.058, 23.923], [4.24, 6.061, 22.395], [9.19, 6.106, 20.283], [0.101, 4.309, 22.115], [1.539, 5.996, 19.846], [6.658, 6.096, 19.79], [1.577, 4.312, 23.502], [4.235, 9.562, 22.402], [5.674, 9.558, 23.93], [2.822, 0.819, 21.92], [9.035, 7.722, 13.138], [8.914, 4.353, 14.676], [6.068, 0.76, 14.82], [6.629, 9.442, 20.154], [6.157, 7.227, 13.774], [7.869, 1.988, 14.276], [2.213, 5.098, 11.691], [0.017, 6.156, 18.37], [9.176, 7.416, 10.962], [9.942, 0.983, 15.263], [4.031, 7.849, 18.261], [6.558, 8.036, 18.107], [3.955, 4.418, 18.178], [0.668, 4.354, 15.069], [1.656, 0.95, 12.23], [6.556, 4.161, 13.609], [0.842, 4.313, 17.307], [7.403, 3.842, 16.506]]}, "structure_after_r2SCAN": {"cell_angstrom": [10.5, 10.5, 29.0], "elements": "O O Si O O Si O O O O Si Si O Si O O Si Si Si O Si O O O Si Si O O O O Si Si O O O O Si O O O O O Si O Si Si O Si O O O O Si O O O O O O O O Si O Si Si Si O O Si O O O O O Hf O O O O O O Hf Hf Hf Hf O Hf Hf O O O O O O O Hf O Hf O O O O O O Hf O Hf Hf O O Hf O Hf O O O O O Hf Hf Hf O O Hf O O O Hf O O O Hf Hf O O Hf O O O O Hf Hf O O O O Sm O Rb O O Sm Sm Sm O O O Sm Rb O O Sm", "tags": "100111001101111001110010100101000110100000010100001100010110011111110101211221212111122111112222212112211222112221221111111122221112212212112222111111111111111111", "positions_angstrom": [[4.569, 6.735, 10.204], [4.109, 6.675, 7.196], [1.584, 4.051, 7.72], [3.46, 7.587, 12.294], [7.175, 6.649, 10.734], [1.099, 4.724, 10.66], [2.352, 7.379, 5.443], [8.678, 5.124, 7.337], [4.105, 1.318, 10.347], [8.777, 3.48, 9.423], [1.629, 8.667, 6.164], [8.158, 3.734, 13.519], [4.256, 9.33, 9.976], [1.29, 8.99, 9.278], [7.944, 9.844, 12.155], [1.655, 8.47, 7.79], [7.398, 9.168, 8.253], [5.118, 1.282, 11.649], [7.887, 0.318, 10.884], [4.977, 0.224, 12.843], [3.836, 0.393, 6.021], [2.869, 3.189, 7.252], [2.027, 6.145, 14.15], [0.127, 3.354, 7.555], [2.928, 6.095, 12.85], [7.943, 5.652, 5.973], [7.91, 9.407, 5.153], [2.115, 7.922, 10.199], [6.96, 10.434, 7.332], [2.037, 10.479, 9.36], [5.672, 6.67, 7.616], [6.789, 10.482, 5.712], [5.194, 10.15, 5.471], [10.321, 9.019, 9.831], [6.607, 1.296, 10.99], [5.534, 3.272, 6.378], [3.644, 7.943, 10.671], [0.074, 8.82, 5.676], [6.182, 8.06, 8.312], [6.534, 6.389, 6.285], [7.602, 4.289, 5.1], [2.514, 9.981, 5.769], [3.943, 3.288, 6.022], [4.328, 5.281, 13.196], [9.007, 8.393, 5.878], [8.886, 9.476, 13.468], [3.984, 0.674, 7.627], [2.973, 6.073, 6.19], [8.116, 2.613, 7.003], [3.692, 1.853, 5.268], [0.442, 3.235, 11.058], [1.844, 4.396, 9.272], [9.042, 3.619, 7.851], [3.614, 4.779, 5.368], [7.008, 1.477, 5.067], [10.407, 5.76, 10.629], [8.846, 6.849, 5.326], [6.103, 10.564, 16.61], [4.916, 2.661, 12.592], [8.65, 8.45, 7.477], [5.913, 5.393, 8.584], [3.647, 0.201, 9.218], [9.191, 1.27, 10.754], [9.382, 2.887, 10.788], [5.357, 4.228, 12.561], [5.934, 5.844, 10.158], [8.538, 3.529, 11.993], [5.694, 4.497, 11.026], [7.038, 2.917, 5.837], [7.718, 9.718, 9.707], [1.665, 5.462, 6.942], [10.135, 10.451, 13.453], [0.492, 6.654, 23.855], [6.58, 4.212, 18.6], [2.789, 4.961, 19.721], [8.132, 8.395, 21.846], [5.412, 1.4, 22.042], [9.017, 3.078, 19.98], [8.176, 3.143, 23.801], [4.089, 6.646, 20.186], [0.486, 3.154, 23.86], [5.273, 10.228, 18.536], [2.691, 8.446, 19.688], [10.564, 10.114, 18.425], [5.328, 6.72, 18.226], [0.485, 10.157, 23.862], [6.884, 4.895, 23.428], [7.869, 8.356, 19.771], [9.304, 10.125, 20.189], [10.036, 9.97, 16.417], [9.098, 8.453, 18.154], [9.628, 3.107, 16.563], [8.132, 4.892, 21.843], [8.176, 10.14, 23.807], [5.411, 4.9, 22.038], [1.634, 8.405, 23.433], [0.162, 1.402, 22.044], [2.496, 1.473, 19.709], [2.882, 8.411, 21.846], [4.025, 3.172, 20.129], [0.833, 1.486, 18.206], [8.132, 1.392, 21.848], [5.411, 8.403, 22.04], [8.522, 11.168, 17.98], [4.96, 3.064, 18.113], [0.159, 8.404, 22.046], [4.296, 3.15, 22.327], [6.882, 8.395, 23.431], [1.23, 2.65, 14.535], [5.698, 2.943, 16.249], [1.632, 1.405, 23.436], [8.181, 6.639, 23.801], [9.547, 3.149, 22.33], [6.149, 1.654, 18.961], [5.735, 3.148, 23.855], [2.928, 10.156, 23.806], [3.742, 1.334, 18.11], [1.484, 3.338, 19.824], [7.954, 5.021, 19.766], [7.98, 9.632, 16.773], [10.468, 3.352, 18.325], [1.519, 10.213, 19.969], [4.006, 10.184, 20.185], [7.866, 1.2, 19.788], [2.883, 4.903, 21.842], [2.933, 6.655, 23.796], [2.93, 3.158, 23.804], [9.549, 6.649, 22.329], [1.364, 8.591, 18.114], [7.842, 9.85, 14.732], [6.318, 6.253, 16.608], [9.545, 10.152, 22.333], [6.881, 1.395, 23.433], [9.043, 5.057, 18.116], [5.739, 6.648, 23.852], [4.3, 6.652, 22.324], [9.251, 6.683, 20.208], [0.161, 4.9, 22.044], [1.609, 6.611, 19.842], [6.726, 6.649, 19.716], [1.637, 4.902, 23.431], [4.295, 10.152, 22.331], [5.734, 10.148, 23.859], [2.882, 1.409, 21.849], [9.108, 7.907, 13.286], [9.057, 4.716, 14.414], [6.014, 1.203, 14.706], [6.706, 10.026, 20.072], [6.089, 7.561, 13.744], [7.991, 2.312, 14.32], [2.258, 5.157, 11.701], [0.131, 6.737, 18.256], [9.191, 7.493, 11.047], [10.124, 1.352, 15.184], [4.123, 8.419, 18.213], [6.633, 8.594, 18.057], [4.043, 4.993, 18.105], [0.776, 4.588, 15.172], [1.762, 0.98, 12.17], [6.647, 4.397, 13.563], [1.172, 4.787, 17.555], [7.501, 4.373, 16.359]]}, "notes_on_the_results": {"known_limit": "Where our DFT code holds a lanthanide's 4f shell in the core, it uses pslibrary's PAW files with an added f projector. That projector was set by agreement with VASP, so a repeat in VASP isn't wholly independent. "}, "run_times": ["melt and quench of 2 cells with the learned potential PET-MAD, 64 runs (162 atoms): 2,104 to 6,999 s each on 4 vCPUs (AMD EPYC, Intel Xeon).", "r²SCAN relaxation in our DFT code, 127 runs (162 atoms): 196 to 1,359 s each on 16 vCPUs (AMD EPYC, Intel Xeon).", "HSE06 single point in our DFT code, 4 runs (162 atoms): 490 to 1,117 s each on 16 vCPUs (AMD EPYC, Intel Xeon)."]}